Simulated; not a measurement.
{"formula": "RbKTl2I4", "space_group": "P2/m", "property": "spin–orbit splittings at the band edges", "method": {"name": "r²SCAN with spin–orbit coupling", "program": "dft", "known_error": "In our tests on 11 semiconductors with no atom heavier than tellurium, r²SCAN's split-off energies were typically 5% under the measured ones (in Carrier and Wei, arXiv:cond-mat/0403409), while its gaps are usually too narrow, and its spin splittings have had only one test against measurement (Sakano et al., arXiv:1205.3005)."}, "notes": ["The bands, and so the gap, were made self-consistent with spin–orbit coupling, with no atom moved.", "The crystal has an inversion, which with time reversal keeps every level twofold, so no band's spins are split.", "The ground state's gap with the coupling is from another run, whose band edges were sought in another way.", "Coordinates of k are in the reciprocal axes of the conventional cell.", "The remaining notes are on the crystal's structure and ground state.", "Without spin–orbit coupling, the gap in r²SCAN+rVV10 of a halide of Tl or Pb is typically about 10% too narrow.", "With spin–orbit coupling a gap in r²SCAN+rVV10 is usually too narrow, so it needn't be nearer the real one than the gap without."], "structure": {"cell": {"a": 8.641, "b": 4.984, "c": 8.68, "beta": 109.34}, "sites": [["Rb", "1a", 0, 0, 0], ["K", "1e", 0.5, 0.5, 0], ["Tl", "1f", 0, 0.5, 0.5], ["Tl", "1g", 0.5, 0, 0.5], ["I", "2m", 0.254, 0, 0.7468], ["I", "2n", 0.2575, 0.5, 0.257]], "relaxed_in": "r²SCAN+rVV10", "starting_structure": "a calculated one from the Alexandria database"}, "values": {"r²SCAN_gap_without_the_coupling_eV": 3.43, "r²SCAN_gap_with_the_coupling_eV": 3.03, "valence_top_at": "zone-boundary point k = (0, 0, 0.5)", "conduction_bottom_at": "zone-boundary point k = (0, 0, 0.5)", "valence_spin_splitting_meV": 0, "valence_spin_splitting_coefficient_α_eV_Å": 0, "conduction_spin_splitting_meV": 0, "conduction_spin_splitting_coefficient_α_eV_Å": 0}, "ground_state": {"method": "r²SCAN+rVV10", "program": "dft", "energy_above_hull_meV_per_atom": 18, "magnetic_order": "none"}, "notes_on_the_results": {"notes": ["Without the coupling, neither edge is a threefold level that lies clear of the other bands, so no split-off energy is given."]}, "run_times": {"this_property": ["r²SCAN single point, 2 runs (8 atoms): 10 s (32 k-points) and 22 s (120 k-points) on 4 vCPUs (Intel Xeon).", "r²SCAN single point with band energies, 2 runs (8 atoms, 32 k-points): 15 s (bands at 17 k-points) and 29 s (bands at 69 k-points) on 4 vCPUs (Intel Xeon).", "r²SCAN+SOC single point with band energies (8 atoms, 32 k-points, with a search for the band edges over many further k-points): 15 s on 16 vCPUs (Intel Xeon).", "Together these used 9.1 vCPU-minutes."]}}